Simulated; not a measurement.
{"subject": "A step of wet etching: the Si–O bond of Si(OH)₃–OSi(OH)F₂, attacked in water by water, with 3 further water molecules", "context": "The cluster is a free molecule that stands for one site of SiO₂, with no lattice to hold it. The etchant is met in rinses and every aqueous bath. Clusters and etchants are crossed systematically, so this needn't be a workable etch, and one step's rate isn't a film's etch rate.", "cluster_smiles": "O[Si](F)(F)[O:2][Si:1](O)(O)O", "etchant_smiles": "[OH2:3]", "numbered_atoms": "1 is the centre, 2 leaves it, and 3 or an atom like it attacks. Protons on N, O, S and halogens are free to move, so the names are of the starting forms.", "total_charge": 0, "method": {"search": "A learned potential (OrbMol-v2), with a correction for the solvent that we fitted to DFT, searched at random for the complexes, intermediates and saddles, with protons passing directly or by way of the other molecules. It kept only paths on which the named etchant breaks the named bond, though a water may bind the centre too, and which leave the cluster's other bonds whole. So an attack by another of the molecules, on another bond or on a capping group may be faster. Most of that search ran on a quicker network that we taught to copy the potential, which then refined the lowest. All structures are closed shells, so no path by way of radicals, or of the solid's own electrons and holes, was searched.", "structures_and_vibrations": "B3LYP-D4 in PySCF, in a C-PCM continuum of water with SMD's radii (but at least 2 Å for metals), then converged the lowest candidates, followed each saddle downhill to both its ends by relaxations in short steps, and gave the vibrations, by differences of its forces. Its basis is def2-SVP on H to F, and def2-TZVP on heavier atoms without the main groups' f functions, with diffuse functions on N, chalcogens and halogens. Every structure, vibration and energy here is from DFT or beyond. ", "energies": "Final energies are single points by PySCF, in the def2-TZVPD basis with density fitting, in SMD's continuum of water at 25 °C, with SMD18's radii for Br and I and at least 2 Å for each metal. Elements past Kr have def2's scalar-relativistic core potentials, and there is no other relativity, no spin–orbit coupling and no counterpoise correction. The second continuum is C-PCM, with 1.2 times the van der Waals radii (1.32 Å for H, and at least 2.4 Å for metals) and no surface tensions. The values in a vacuum are on the same structures. There most ions with two or more negative charges don't bind their last electrons, which only the basis holds in. CCSD(T) is a composite estimate of its basis limit in a vacuum, with ωB97M-V's solvation energy added: Hartree–Fock in quadruple zeta, MP2's correlation extrapolated from triple and quadruple zeta (both by PySCF), and Psi4's DLPNO-CCSD(T) less its local MP2 in triple zeta, with its normal cut-offs, but for a tight one on pairs and looser ones on triples. The bases are jun-cc-pV(n+d)Z for H, B to F and Al to Cl, cc-pwCVnZ for the d block, and aug-cc-pwCVnZ less its highest diffuse shell for the heavier p block, with core potentials from Cu on. The d block's outer cores and the heavier p block's d shells are correlated, and other cores are frozen. On 14 small reactions of ours, the local approximation was 0.014 eV (0.6% of their mean size) from canonical CCSD(T) on average, and at most 0.04 eV (3%), and bound every complex a little too weakly.", "charges_and_bond_orders": "Charges, Wiberg's bond orders (both in intrinsic atomic orbitals) and frontier levels are ωB97M-V's in SMD. Atoms are numbered by their lines in that point's own structure, and angles are in degrees.", "free_energies": "A free energy adds to each method's energy the zero-point and thermal terms of a rigid rotor and harmonic oscillator, with Grimme's free-rotor entropy for soft modes, at 1 mol/L. Each state is the lowest arrangement that was found for it, with no symmetry number or entropy of conformers, so values are for one bond. Changes of conformer and of hydrogen bonds, the moves of protons away from an intermediate's centre or within the reactants' and products' complexes, and a metal's uptake of water are all taken to be fast.", "barriers_and_rates": "The barrier is the largest rise in free energy along the path, from the separate reactants, their complex, or any intermediate that is reached before that rise's top. B3LYP-D4, with estimated thermal terms, judges which minima off the path are so reached. But where such a minimum seemed deep enough to raise the barrier, and its way in lay within about 30 kJ/mol of that top, ωB97M-V at 25 °C settles it for all methods. Every method's barrier is along the path that is lowest by ωB97M-V, which needn't be its own lowest. Rates are Eyring's, with no tunnelling or recrossing. The continuum is that of pure water at 25 °C at every temperature, which is a rough stand-in for a hot or concentrated bath, and its own entropy is counted in the energy. Bringing molecules together costs a gas's entropy here, so a barrier from the separate reactants probably grows too fast with temperature, by roughly 15 kJ/mol in 100 K, and these rates give no reliable activation energy."}, "known_errors": "These calculations missed their check against measurements, in every method. On 31 measured rates of molecules in water, ωB97M-V's barriers are 13 kJ/mol (17%) off on average, which is over a hundredfold in rate. It orders 49 of 53 clearly different pairs of molecules' rates rightly, but its differences are about as far off as the measured ones are large. Against 19 etch rates of Si, Ge and their compounds, each taken as one site's barrier, it's 27 kJ/mol (30%) off, and orders only 16 of 21 clear pairs rightly, so it doesn't predict selectivities. Its 22 activation energies are 30 kJ/mol (51%) too low on average. No molecule tested an oxidation, fluoride's attack on Si, or any bond of Si or Ge but Si–O, and nothing tested HfO₂, ZrO₂, a low-k film or any III–V compound but AlN. For Si–O bonds, ωB97M-V's barriers are 13 kJ/mol (19%) too high on average for four methylsiloxanes with H₃O⁺ and OH⁻, but 30 (30%) too low against six etch rates of silica. In our own tests, three new searches in place of the one, with an earlier and less thorough way of following them up, moved 102 barriers by 4 kJ/mol (6%) on average, 13 of them by over 10, and by at most 26. Converging and vibrating the structures again in a triple-zeta basis on every atom moved 21 smaller cases' barriers by 1.2 kJ/mol (1.4%) on average, and by at most 4. The forces leave out the grid's response. Adding it, on a finer grid, moved 34 structures' free energies by 0.3 kJ/mol on average (0.4% of a typical barrier), and by at most 3.", "separate_reactants": {"about": "The zero of every level is the cluster alone at 1 mol/L, and the etchant together with its waters at 13.8 mol/L, which is pure water's 55.3 shared among such clusters, each in the continuum.", "cluster": {"centre": "Si2", "centre's_charge": 1.98, "centre's_neighbours": [{"atoms": "Si2–O5", "group": "O(Si), which leaves", "length_ang": 1.635, "bond_order": 0.66, "charge": -1.03, "hydrogen_bonds_accepted": 0}, {"atoms": "Si2–O1", "group": "OH", "length_ang": 1.626, "bond_order": 0.77, "charge": -0.91, "hydrogen_bonds_accepted": 0, "angle_from_the_leaving_atom": 111}, {"atoms": "Si2–O3", "group": "OH", "length_ang": 1.626, "bond_order": 0.77, "charge": -0.91, "hydrogen_bonds_accepted": 0, "angle_from_the_leaving_atom": 111}, {"atoms": "Si2–O4", "group": "OH", "length_ang": 1.631, "bond_order": 0.76, "charge": -0.91, "hydrogen_bonds_accepted": 0, "angle_from_the_leaving_atom": 104}], "highest_filled_eV": -11.676, "lowest_empty_eV": 0.455}, "etchant_with_its_waters": {"molecules": "4 H₂O", "highest_filled_eV": -11.552}}, "mechanism": "associative: the centre takes a new group, and the bond breaks afterwards", "lowest_path_found": [{"point": "the reactants' complex", "molecules": "Si₂H₄O₅F₂ + 4 H₂O", "free_energy_at_25_C_kJ_per_mol": {"ωB97M-V": 0.3, "PBE0-D3(BJ)": -7.5, "r²SCAN-D4": -9.1, "LC-ωPBE-D3(BJ)": -0.1, "ωB97M-V in C-PCM": 2.1}, "energy_without_thermal_terms_by_ωB97M-V_kJ_per_mol": -58.2, "centre": "Si6", "centre's_charge": 1.96, "centre's_neighbours": [{"atoms": "Si6–O5", "group": "O(Si), which leaves", "length_ang": 1.646, "bond_order": 0.66, "charge": -1.02, "hydrogen_bonds_accepted": 0}, {"atoms": "Si6–O7", "group": "OH", "length_ang": 1.628, "bond_order": 0.75, "charge": -0.91, "hydrogen_bonds_accepted": 1, "angle_from_the_leaving_atom": 109}, {"atoms": "Si6–O8", "group": "OH", "length_ang": 1.631, "bond_order": 0.76, "charge": -0.91, "hydrogen_bonds_accepted": 0, "angle_from_the_leaving_atom": 110}, {"atoms": "Si6–O9", "group": "OH", "length_ang": 1.619, "bond_order": 0.79, "charge": -0.94, "hydrogen_bonds_accepted": 0, "angle_from_the_leaving_atom": 110}]}, {"point": "saddle 1", "what": "Between the two ends of its descents, Si6–O13 forms, H18 moves from O13 to O10 and H25 moves from O10 to O12.", "unstable_mode_per_cm": "604i", "that_mode_mostly_changes": ["O12–H25", "O10–H25"], "free_energy_at_25_C_kJ_per_mol": {"ωB97M-V": 64.2, "PBE0-D3(BJ)": 58.3, "r²SCAN-D4": 48.6, "LC-ωPBE-D3(BJ)": 62.1, "ωB97M-V in C-PCM": 76.1}, "energy_without_thermal_terms_by_ωB97M-V_kJ_per_mol": 2.4, "note": "By ωB97M-V, with the thermal terms, it lies under a neighbouring minimum, and so is no barrier from that side.", "centre": "Si6", "centre's_charge": 1.87, "centre's_neighbours": [{"atoms": "Si6–O5", "group": "O(Si), which leaves", "length_ang": 1.774, "bond_order": 0.51, "charge": -1.04, "hydrogen_bonds_accepted": 0}, {"atoms": "Si6–O7", "group": "OH", "length_ang": 1.678, "bond_order": 0.71, "charge": -0.92, "hydrogen_bonds_accepted": 0, "angle_from_the_leaving_atom": 89}, {"atoms": "Si6–O8", "group": "OH", "length_ang": 1.682, "bond_order": 0.68, "charge": -0.91, "hydrogen_bonds_accepted": 0, "angle_from_the_leaving_atom": 89}, {"atoms": "Si6–O9", "group": "OH", "length_ang": 1.706, "bond_order": 0.64, "charge": -0.88, "hydrogen_bonds_accepted": 1, "angle_from_the_leaving_atom": 91}, {"atoms": "Si6–O13", "group": "OH", "length_ang": 1.802, "bond_order": 0.52, "charge": -0.88, "hydrogen_bonds_accepted": 1, "angle_from_the_leaving_atom": 178}], "other_changing_bonds": [{"atoms": "O10–H18", "length_ang": 1.04, "bond_order": 0.63}, {"atoms": "O10–H25", "length_ang": 1.185, "bond_order": 0.45}, {"atoms": "O12–H25", "length_ang": 1.24, "bond_order": 0.39}, {"atoms": "O13–H18", "length_ang": 1.507, "bond_order": 0.21}]}, {"point": "intermediate 1", "what": "an adduct", "molecules": "Si₂H₅O₆F₂⁻ + H₃O⁺ + 2 H₂O", "free_energy_at_25_C_kJ_per_mol": {"ωB97M-V": 67.9, "PBE0-D3(BJ)": 62.0, "r²SCAN-D4": 54.5, "LC-ωPBE-D3(BJ)": 67.7, "ωB97M-V in C-PCM": 76.1}, "energy_without_thermal_terms_by_ωB97M-V_kJ_per_mol": -6.9, "centre": "Si6", "centre's_charge": 1.88, "centre's_neighbours": [{"atoms": "Si6–O5", "group": "O(Si), which leaves", "length_ang": 1.788, "bond_order": 0.51, "charge": -1.04, "hydrogen_bonds_accepted": 0}, {"atoms": "Si6–O7", "group": "OH", "length_ang": 1.675, "bond_order": 0.72, "charge": -0.92, "hydrogen_bonds_accepted": 0, "angle_from_the_leaving_atom": 90}, {"atoms": "Si6–O8", "group": "OH", "length_ang": 1.699, "bond_order": 0.65, "charge": -0.88, "hydrogen_bonds_accepted": 1, "angle_from_the_leaving_atom": 89}, {"atoms": "Si6–O9", "group": "OH", "length_ang": 1.715, "bond_order": 0.62, "charge": -0.86, "hydrogen_bonds_accepted": 1, "angle_from_the_leaving_atom": 89}, {"atoms": "Si6–O13", "group": "OH", "length_ang": 1.757, "bond_order": 0.56, "charge": -0.9, "hydrogen_bonds_accepted": 1, "angle_from_the_leaving_atom": 178}]}, {"point": "saddle 2", "what": "Between the two ends of its descents, Si6–O5 breaks and H21 moves from O11 to O5.", "unstable_mode_per_cm": "528i", "that_mode_mostly_changes": ["O5–H21", "O11–H21"], "free_energy_at_25_C_kJ_per_mol": {"ωB97M-V": 67.4, "PBE0-D3(BJ)": 64.7, "r²SCAN-D4": 55.7, "LC-ωPBE-D3(BJ)": 67.6, "ωB97M-V in C-PCM": 73.2}, "energy_without_thermal_terms_by_ωB97M-V_kJ_per_mol": 11.2, "note": "By ωB97M-V, with the thermal terms, it lies under a neighbouring minimum, and so is no barrier from that side.", "centre": "Si6", "centre's_charge": 1.89, "centre's_neighbours": [{"atoms": "Si6–O5", "group": "O(Si), which leaves", "length_ang": 2.04, "bond_order": 0.31, "charge": -0.94, "hydrogen_bonds_accepted": 1}, {"atoms": "Si6–O7", "group": "OH", "length_ang": 1.704, "bond_order": 0.65, "charge": -0.95, "hydrogen_bonds_accepted": 0, "angle_from_the_leaving_atom": 177}, {"atoms": "Si6–O8", "group": "OH", "length_ang": 1.662, "bond_order": 0.72, "charge": -0.92, "hydrogen_bonds_accepted": 0, "angle_from_the_leaving_atom": 85}, {"atoms": "Si6–O9", "group": "OH", "length_ang": 1.666, "bond_order": 0.7, "charge": -0.9, "hydrogen_bonds_accepted": 0, "angle_from_the_leaving_atom": 82}, {"atoms": "Si6–O13", "group": "OH", "length_ang": 1.678, "bond_order": 0.67, "charge": -0.88, "hydrogen_bonds_accepted": 1, "angle_from_the_leaving_atom": 83}], "other_changing_bonds": [{"atoms": "O5–H21", "length_ang": 1.224, "bond_order": 0.39}, {"atoms": "O11–H21", "length_ang": 1.191, "bond_order": 0.43}]}, {"point": "the products' complex", "molecules": "SiH₂O₂F₂ + SiH₄O₄ + 3 H₂O", "free_energy_at_25_C_kJ_per_mol": {"ωB97M-V": 11.8, "PBE0-D3(BJ)": 4.6, "r²SCAN-D4": 3.0, "LC-ωPBE-D3(BJ)": 12.5, "ωB97M-V in C-PCM": 17.9}, "energy_without_thermal_terms_by_ωB97M-V_kJ_per_mol": -44.4, "centre": "Si6", "centre's_charge": 1.95, "centre's_neighbours": [{"atoms": "Si6–O5", "group": "OH(Si), which leaves", "length_ang": 4.116, "bond_order": 0, "charge": -0.92, "hydrogen_bonds_accepted": 1}, {"atoms": "Si6–O7", "group": "OH", "length_ang": 1.65, "bond_order": 0.7, "charge": -0.9, "hydrogen_bonds_accepted": 1}, {"atoms": "Si6–O8", "group": "OH", "length_ang": 1.637, "bond_order": 0.75, "charge": -0.92, "hydrogen_bonds_accepted": 0}, {"atoms": "Si6–O9", "group": "OH", "length_ang": 1.623, "bond_order": 0.78, "charge": -0.94, "hydrogen_bonds_accepted": 0}, {"atoms": "Si6–O10", "group": "OH", "length_ang": 1.633, "bond_order": 0.77, "charge": -0.94, "hydrogen_bonds_accepted": 0}]}], "barrier": {"at_25_C_kJ_per_mol": {"ωB97M-V": 67.9, "PBE0-D3(BJ)": 72.2, "r²SCAN-D4": 64.7, "LC-ωPBE-D3(BJ)": 67.7, "ωB97M-V in C-PCM": 76.1}, "range_over_the_methods_kJ_per_mol": 11.4, "that_range_as_percent_of_ωB97M-V's_barrier": 17, "by_ωB97M-V_it_runs": "from the separate reactants to intermediate 1", "its_parts_by_ωB97M-V_kJ_per_mol": {"energy_in_a_vacuum": 4.1, "the_continuum": -11.0, "zero_point_energy": 20.1, "thermal_enthalpy": -8.0, "minus_T_times_entropy": 62.7}, "the_same_rise_by_the_structures'_B3LYP-D4_kJ_per_mol": 63.7}, "rates": [{"celsius": 25, "barrier_by_ωB97M-V_kJ_per_mol": 67.9, "log10_of_the_rate_per_second_in_pure_water": {"ωB97M-V": 0.9, "PBE0-D3(BJ)": 0.1, "r²SCAN-D4": 1.5, "LC-ωPBE-D3(BJ)": 0.9, "ωB97M-V in C-PCM": -0.5}}, {"celsius": 80, "barrier_by_ωB97M-V_kJ_per_mol": 79.5, "log10_of_the_rate_per_second_in_pure_water": {"ωB97M-V": 1.1, "PBE0-D3(BJ)": 1.7, "r²SCAN-D4": 3.0, "LC-ωPBE-D3(BJ)": 1.1, "ωB97M-V in C-PCM": -0.1}}, {"celsius": 160, "barrier_by_ωB97M-V_kJ_per_mol": 96.6, "log10_of_the_rate_per_second_in_pure_water": {"ωB97M-V": 1.3, "PBE0-D3(BJ)": 1.9, "r²SCAN-D4": 2.9, "LC-ωPBE-D3(BJ)": 1.3, "ωB97M-V in C-PCM": 0.3}}], "net_reaction": {"about": "That bond's reaction with the neutral reagent, between separate molecules in the continuum with no explicit water, each at 1 mol/L but for water, which is pure. Against eight measured equilibria, ωB97M-V's net reactions are 28 kJ/mol (109%) too favourable for the four in which HF replaces a borate's OH, and 6 (47%) off on average for the rest.", "smiles": "O + O[Si](O)(O)O[Si](O)(F)F >> O[Si](O)(F)F + O[Si](O)(O)O", "free_energy_at_25_C_kJ_per_mol": {"ωB97M-V": -2.6, "PBE0-D3(BJ)": -2.1, "r²SCAN-D4": -2.9, "LC-ωPBE-D3(BJ)": -0.9, "CCSD(T)": -0.2, "ωB97M-V in C-PCM": -1.6}, "energy_without_thermal_terms_by_ωB97M-V_kJ_per_mol": 17.3}, "other_saddles_or_held_points": {"about": "These are the structures' own B3LYP-D4 energies, with no thermal terms, above the reactants' complex. None is on the paths above.", "list": [{"between": ["the reactants' complex", "an adduct"], "is_a_saddle": true, "energy_kJ_per_mol": 47.3, "changing_bonds_ang": ["Si–O 2.23"]}, {"between": ["intermediate 1", "an adduct"], "is_a_saddle": true, "energy_kJ_per_mol": 71.1, "changing_bonds_ang": ["O–H 1.03", "O–H 1.20", "O–H 1.22", "O–H 1.53"]}, {"between": ["the products' complex", "an adduct"], "is_a_saddle": true, "energy_kJ_per_mol": 101.7, "changing_bonds_ang": ["O–Si 2.28", "O–H 1.07", "O–H 1.04", "O–H 1.42", "O–H 1.49"]}]}, "starts_in_the_search": 9632, "series": ["Si(OH)₃ bound to another Si through O, in which what changes is the group that leaves", "Si(OH)₃–OSi(OH)F₂ with each etchant"], "structures_ang": {"the separate cluster": ["O -1.873 1.685 -0.777", "Si -0.954 0.345 -0.823", "O -0.607 0.201 -2.406", "O -1.655 -0.974 -0.166", "O 0.406 0.544 0.062", "Si 1.476 0.082 1.145", "O 1.828 -1.475 0.961", "F 0.938 0.383 2.619", "F 2.775 0.997 1.005", "H -2.226 1.993 0.071", "H -0.064 -0.541 -2.711", "H -2.493 -1.302 -0.526", "H 2.450 -1.937 1.546"], "the reactants' complex": ["O -0.385 0.956 -1.918", "Si -1.698 0.121 -1.528", "F -2.886 1.076 -1.046", "F -2.239 -0.559 -2.866", "O -1.480 -1.013 -0.422", "Si -0.567 -1.692 0.768", "O 1.002 -1.632 0.336", "O -0.968 -3.264 0.935", "O -0.827 -0.912 2.163", "O 0.800 2.209 0.026", "O 2.569 0.517 1.119", "O 1.688 -1.080 -2.168", "O -1.097 1.730 1.973", "H 1.179 3.083 -0.152", "H 1.254 -1.527 -0.626", "H -1.839 -3.492 1.293", "H -0.934 0.082 2.128", "H 0.107 1.479 -1.204", "H 1.529 1.653 0.423", "H 2.611 0.612 2.083", "H 2.054 -0.307 0.962", "H 1.109 -0.310 -2.334", "H 1.454 -1.723 -2.856", "H -1.974 1.970 1.637", "H -0.463 2.022 1.276"], "saddle 1": ["O -1.295 -2.702 -0.048", "Si -0.259 -2.702 1.189", "F 1.056 -3.540 0.783", "F -0.948 -3.658 2.285", "O 0.109 -1.324 1.872", "Si 0.795 0.212 1.310", "O 1.761 0.252 2.681", "O 1.272 -0.547 -0.113", "O -0.745 0.943 1.378", "O 0.575 2.612 -1.536", "O -1.312 -0.974 -2.135", "O -1.542 1.527 -1.117", "O 1.474 1.758 0.680", "H -1.242 -2.047 -0.789", "H 2.372 1.002 2.707", "H 1.740 0.021 -0.741", "H -1.408 0.363 1.782", "H 1.033 2.289 -0.660", "H 1.057 2.211 -2.279", "H -1.990 -1.254 -2.772", "H -0.473 -1.019 -2.623", "H -1.376 1.338 -0.148", "H -1.527 0.632 -1.549", "H 1.360 2.510 1.280", "H -0.488 2.097 -1.437"], "intermediate 1": ["O -1.506 -2.785 0.016", "Si -0.382 -2.742 1.177", "F 0.867 -3.659 0.735", "F -1.019 -3.570 2.397", "O 0.099 -1.328 1.686", "Si 0.826 0.201 1.109", "O 1.814 0.255 2.460", "O 1.217 -0.572 -0.353", "O -0.719 0.942 1.176", "O 0.547 2.759 -1.729", "O -0.990 -0.925 -1.916", "O -1.581 1.527 -1.180", "O 1.541 1.681 0.491", "H -1.433 -2.162 -0.749", "H 1.659 -0.481 3.069", "H 1.807 -0.040 -0.908", "H -1.383 0.372 1.594", "H 0.998 2.432 -0.894", "H -0.774 2.101 -1.516", "H -0.082 -0.840 -1.527", "H -0.874 -1.212 -2.835", "H -1.332 1.345 -0.200", "H -1.485 0.623 -1.620", "H 1.690 2.357 1.166", "H 0.494 3.724 -1.646"], "saddle 2": ["O -2.426 0.596 0.763", "Si -1.495 1.469 -0.219", "F -1.612 3.003 0.210", "F -2.152 1.471 -1.691", "O 0.018 0.957 -0.413", "Si 1.434 0.772 1.044", "O 2.614 0.527 2.248", "O 2.415 1.619 0.005", "O 0.300 1.610 1.931", "O -1.117 -2.295 -2.039", "O 0.500 -0.310 -2.412", "O -1.339 -1.849 0.659", "O 1.172 -0.868 0.804", "H -2.160 -0.360 0.843", "H 3.143 1.303 2.480", "H 1.973 1.984 -0.775", "H 0.522 1.711 2.868", "H 1.777 -1.419 1.323", "H -1.967 -2.145 -2.481", "H -0.104 -1.128 -2.332", "H 0.294 0.332 -1.429", "H -1.515 -2.556 1.298", "H -1.303 -2.215 -1.071", "H -0.391 -1.580 0.791", "H 1.418 -0.630 -2.403"], "the products' complex": ["O -0.804 -0.293 -2.289", "Si -1.969 -0.927 -1.388", "F -3.357 -0.601 -2.108", "F -1.869 -2.528 -1.397", "O -2.080 -0.398 0.128", "Si 1.576 1.491 0.067", "O 1.389 0.159 -0.889", "O 3.047 2.180 -0.135", "O 0.550 2.643 -0.436", "O 1.389 1.062 1.632", "O -1.988 2.403 0.394", "O -0.252 -1.114 1.857", "O 1.483 -2.339 0.156", "H 0.061 -0.069 -1.841", "H 1.539 -0.745 -0.510", "H 3.836 1.648 0.041", "H -0.405 2.582 -0.161", "H -1.419 -0.692 0.830", "H 0.774 0.318 1.839", "H -2.138 1.434 0.345", "H -2.641 2.789 -0.210", "H 0.346 -1.734 1.373", "H -0.518 -1.557 2.677", "H 1.131 -3.005 -0.456", "H 2.322 -2.705 0.481"]}, "run_times": ["search by a learned potential (OrbMol-v2) plus a model of solvation (25 atoms): 819 s on 32 vCPUs (AMD EPYC).", "convergence of saddles, with the descents to their ends, by B3LYP-D4 in C-PCM water, in PySCF, 4 runs (25 atoms): 734 to 1,074 s each on 8 vCPUs (Intel Xeon).", "relaxation of the lowest candidates by B3LYP-D4 in C-PCM water, in PySCF, 3 runs (25 atoms): 413 to 506 s each on 8 vCPUs (Intel Xeon).", "vibrations by B3LYP-D4 in C-PCM water, in PySCF, 6 runs (13 to 25 atoms): 144 to 1,158 s each on 16 vCPUs (AMD EPYC, Intel Xeon).", "def2-TZVPD single points in PySCF, in four functionals in SMD water, and in ωB97M-V also in C-PCM and a vacuum, 11 runs (3 to 25 atoms): 18 to 1,276 s each on 4 vCPUs (AMD EPYC, Intel Xeon).", "search by a learned potential (OrbMol-v2) plus a model of solvation, 2 runs (12 to 13 atoms): 153 to 287 s each on 16 vCPUs (AMD EPYC).", "relaxation of the lowest candidates by B3LYP-D4 in C-PCM water, in PySCF, 5 runs (3 to 13 atoms): 17 to 459 s each on 4 vCPUs (AMD EPYC).", "vibrations by B3LYP-D4 in C-PCM water, in PySCF, 4 runs (3 to 12 atoms): 7 to 235 s each on 4 vCPUs (AMD EPYC, Intel Xeon).", "search by a learned potential (OrbMol-v2) plus a model of solvation, 3 runs (3 to 9 atoms): 10 to 208 s each on 4 vCPUs (AMD EPYC)."]}